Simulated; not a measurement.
{"formula": "Ba2ZnGa7", "space_group": "P-4m2", "property": "orbital make-up of the electronic states", "method": {"name": "r²SCAN, with Löwdin's projections of the states", "program": "our DFT code", "known_error": "In our tests on 61 crystals, our DFT code and VASP agreed within 0.05 eV on a centre and 1 point on a share nine times in ten, but another choice of orbitals often changes a share by 10 to 60% of itself, and typically moves a centre by 0.1 eV, or by 0.3 for an early metal's d and 0.7 for a metal's p."}, "notes": ["Our DFT code projects the states on free atoms' orbitals, made orthogonal by Löwdin's method, and our own script averages over energy, so counts and shares are approximate.", "A shell's centre is the mean energy of the middle 80% of its filled states, over all its element's atoms, and its marks are the means around their 10% and 90% points. Its count includes its share of the bonds, so a formally empty shell has one too.", "In our tests against measurement (in arXiv:1505.05245 and arXiv:2007.11150), r²SCAN put the d states of Zn and Cd 1.6 to 3.2 eV too high.", "Energies are from the Fermi level, and states are counted down to −17 eV. A shell may have gaps between its marks, so its centre is a mean and needn't be a level. Weight in a distant band can pull a mark far out, and the centre too.", "Densities of states are of both spins, and are converged to about 5%, except beside narrow peaks and in dips. Those at the Fermi level are averaged over about 0.1 eV, so beside a steep edge they take in its tail.", "The rest of the states lies in shells that aren't named, such as most elements' outer s, or in no orbital, as between the atoms. Most metals' empty p shells aren't projected on, so their neighbours' counts and shares take in part of that weight.", "The empty d shell of Ba is projected on for the shares, and not for the counts.", "The d shell of Ba is wide enough to take in part of the neighbours' states, so its weight at the Fermi level can be too high.", "These states are calculated without spin–orbit coupling, which would split Ba 5p."], "structure": {"cell": {"a": 4.522, "c": 10.829}, "sites": [["Ba", "2g", 0, 0.5, 0.25], ["Zn", "1a", 0, 0, 0], ["Ga", "1b", 0.5, 0.5, 0], ["Ga", "1c", 0.5, 0.5, 0.5], ["Ga", "1d", 0, 0, 0.5], ["Ga", "2g", 0, 0.5, 0.6296], ["Ga", "2g", 0, 0.5, 0.8727]], "relaxed_in": "r²SCAN", "starting_structure": "a calculated one from the Alexandria database"}, "values": {"filled_shells": {"Ba 5p": {"electrons_per_atom": 5.9, "centre_eV": -13.5, "lower_mark_eV": -13.7, "upper_mark_eV": -12.1}, "Zn 3d": {"electrons_per_atom": 10.0, "centre_eV": -7.35, "lower_mark_eV": -7.7, "upper_mark_eV": -7.0}, "Ga 4s": {"electrons_per_atom": 1.2, "centre_eV": -6.3, "lower_mark_eV": -9.3, "upper_mark_eV": -2.4}, "Ga 4p": {"electrons_per_atom": 2.4, "centre_eV": -3.01, "lower_mark_eV": -8.6, "upper_mark_eV": -0.6}}, "states_at_the_fermi_level_per_eV_per_atom": 0.31, "mean_states_per_eV_per_atom_in_ranges_from_the_fermi_level": {"−1.5 to 0 eV": 0.43, "−0.3 to 0 eV": 0.3, "0 to 0.3 eV": 0.26, "0 to 1.5 eV": 0.29}, "shares_at_the_fermi_level_percent": {"Ga 4p": 63, "Ba 5d": 19, "Ga 4s": 9, "the rest": 8}, "states_at_the_fermi_level_per_eV_per_atom_of_its_element": {"Ba 5d": 0.3, "Zn 3d": 0.011, "Ga 4s": 0.04, "Ga 4p": 0.28}}, "ground_state": {"method": "r²SCAN", "program": "our DFT code", "energy_above_hull_meV_per_atom": 1, "magnetic_order": "none"}, "notes_on_the_results": {"notes": ["Within 1.5 eV of the Fermi level the density of states, per eV and atom and averaged over about 0.1 eV, is highest (0.57) at −0.95 eV. It stays above half of that from −2.68 to +0.03 eV, which reaches beyond those 1.5 eV. Within 1.5 eV of the Fermi level it is lowest (0.13) at +0.35 eV."]}, "run_times": {"this_property": ["Our DFT code, r²SCAN single point with density of states, 2 runs (10 atoms, 256 k-points, 1,350-point k-mesh for the density of states): 40 s each on 16 vCPUs (AMD EPYC).", "Of these, the runs added for the analysis of the shells (methods run: r²SCAN) used 11 vCPU-minutes.", "Of these, the runs added for the analysis of the Fermi level (methods run: r²SCAN) used 11 vCPU-minutes.", "A calculation may also rest on runs that weren't added for it."]}}